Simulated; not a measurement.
{"formula": "C20H40CoN4O12", "space_group": "P-1", "property": "orbital make-up of the electronic states", "method": {"name": "r²SCAN+rVV10, with Löwdin's projections of the states", "program": "our DFT code", "known_error": "In our tests on 61 crystals, our DFT code and VASP agreed within 0.05 eV on a centre and 1 point on a share nine times in ten, but another choice of orbitals often changes a share by 10 to 60% of itself, and typically moves a centre by 0.1 eV, or by 0.3 for an early metal's d and 0.7 for a metal's p."}, "notes": ["Our DFT code projects the states on free atoms' orbitals, made orthogonal by Löwdin's method, and our own script averages over energy, so counts and shares are approximate.", "A shell's centre is the mean energy of the middle 80% of its filled states, over all its element's atoms, and its marks are the means around their 10% and 90% points. Its count includes its share of the bonds, so a formally empty shell has one too.", "Energies are from the valence-band top, and states are counted down to −12 eV. A shell may have gaps between its marks, so its centre is a mean and needn't be a level. Weight in a distant band can pull a mark far out, and the centre too.", "The shares of the highest filled and the lowest empty state are means over any states that are degenerate with them. Those within 0.3 eV can differ, since a flatter band nearby can outweigh that state.", "The rest of the states lies in shells that aren't named, such as most elements' outer s, or in no orbital, as between the atoms. Most metals' empty p shells aren't projected on, so their neighbours' counts and shares take in part of that weight.", "The remaining notes are on the crystal's structure and ground state.", "Without a U, the gap in r²SCAN+rVV10 of a compound with moments on an open d shell can be several times too narrow.", "r²SCAN+rVV10 can choose the wrong magnetic order, or give one to a crystal that really has none."], "caution": "Some of these results are doubtful; see the notes after them.", "structure": {"cell": {"a": 8.148, "b": 8.767, "c": 11.291, "alpha": 79.7, "beta": 70.79, "gamma": 60.61}, "sites": [["N", "2i", 0.1562, 0.4006, 0.6378], ["N", "2i", 0.3995, 0.497, 0.8457], ["H", "2i", -0.0492, 0.6478, 0.5949], ["H", "2i", 0.0652, 0.497, 0.8178], ["H", "2i", 0.108, 0.5365, 0.2209], ["H", "2i", 0.1012, 0.2802, 0.8138], ["H", "2i", 0.1596, 0.5382, 0.4672], ["H", "2i", 0.1797, 0.6331, 0.5848], ["H", "2i", 0.2373, 0.9537, 0.6105], ["H", "2i", 0.3747, 0.2725, 0.928], ["H", "2i", 0.2801, 0.0304, 0.0131], ["H", "2i", 0.3165, 0.4312, 0.0345], ["H", "2i", 0.3337, 0.9558, 0.3795], ["H", "2i", 0.2832, 0.75, 0.7811], ["H", "2i", 0.37, 0.9419, 0.8773], ["H", "2i", 0.3177, 0.1361, 0.6501], ["H", "2i", 0.3162, 0.6324, 0.2718], ["H", "2i", 0.3384, 0.149, 0.2189], ["H", "2i", 0.5651, 0.297, 0.9524], ["H", "2i", 0.4044, 0.2039, 0.3139], ["H", "2i", 0.4852, 0.4534, 0.3429], ["H", "2i", 0.4957, 0.656, 0.311], ["Co", "1a", 0, 0, 0], ["C", "2i", 0.0552, -0.0006, 0.3691], ["C", "2i", 0.0482, 0.4098, 0.7698], ["C", "2i", 0.1113, 0.0014, 0.2288], ["C", "2i", 0.1327, 0.9759, 0.5621], ["C", "2i", 0.1092, 0.5642, 0.5668], ["C", "2i", 0.1874, 0.9755, 0.4323], ["C", "2i", 0.2768, 0.6662, 0.8653], ["C", "2i", 0.2958, 0.2487, 0.5841], ["C", "2i", 0.4141, 0.3667, 0.9466], ["C", "2i", 0.4677, 0.5641, 0.2772], ["O", "2i", -0.0152, 1.0347, 0.8193], ["O", "2i", 0.1627, 0.7282, 0.969], ["O", "2i", 0.2523, 0.0298, 0.9342], ["O", "2i", 0.2484, 0.0385, 0.1683], ["O", "2i", 0.3937, 0.2319, 0.4727], ["O", "2i", 0.417, 0.2023, 0.2253]], "relaxed_in": "r²SCAN+rVV10", "starting_structure": "a measured one from the Crystallography Open Database"}, "values": {"filled_shells": {"N 2p": {"electrons_per_atom": 2.9, "centre_eV": -5.83, "lower_mark_eV": -9.1, "upper_mark_eV": -2.0}, "H 1s": {"electrons_per_atom": 0.6, "centre_eV": -6.97, "lower_mark_eV": -10.2, "upper_mark_eV": -3.9}, "Co 3d": {"electrons_per_atom": 7.2, "centre_eV": -1.79, "lower_mark_eV": -5.1, "upper_mark_eV": -0.1}, "C 2p": {"electrons_per_atom": 2.7, "centre_eV": -6.58, "lower_mark_eV": -9.7, "upper_mark_eV": -3.6}, "O 2p": {"electrons_per_atom": 4.8, "centre_eV": -4.95, "lower_mark_eV": -8.9, "upper_mark_eV": -2.3}}, "shares_within_0.3_eV_of_the_valence_band_top_percent": {"Co 3d": 91, "O 2p": 5, "C 2p": 2, "N 2p": 1, "the rest": 1}, "shares_within_0.3_eV_of_the_conduction_band_bottom_percent": {"C 2p": 49, "Co 3d": 32, "O 2p": 14, "H 1s": 1, "the rest": 3}, "shares_of_the_highest_filled_state_percent": {"Co 3d": 88, "O 2p": 6, "C 2p": 3, "N 2p": 2, "the rest": 1}, "shares_of_the_lowest_empty_state_percent": {"Co 3d": 55, "C 2p": 32, "O 2p": 10, "H 1s": 1, "the rest": 3}, "other_spins_edge_below_the_valence_band_top_eV": 0.67, "other_spins_edge_above_the_conduction_band_bottom_eV": 0.06, "top_and_bottom_have_opposite_spins": false}, "ground_state": {"method": "r²SCAN+rVV10", "program": "our DFT code", "energy_above_hull_meV_per_atom": 126, "magnetic_order": "ferromagnetic", "kind_of_order_is_decided_in_this_method": false}, "notes_on_the_results": {"notes": ["What a shell has below the lowest energy that is counted, as in the 2s bands of N, O and F, is left out, so its count can be short. That limit may run through a band here, so the marks and centres of H 1s may depend on it.", "The remaining notes are on the crystal's structure and ground state.", "The crystal's relaxation moved far from the starting structure.", "Its volume ends 11% smaller than in the measured structure from which it began. The calculation leaves out thermal and zero-point expansion.", "The magnetic order is undecided, since the lowest states are too close to rank with confidence. The spins lie 8.1 Å or more apart and hardly couple, so they would be paramagnetic at all but the lowest temperatures."]}, "run_times": {"this_property": ["Our DFT code, r²SCAN+rVV10 single point with density of states (77 atoms, 48 k-points, 384-point k-mesh for the density of states, spin-polarised): 11 min on 32 vCPUs (AMD EPYC)."]}}